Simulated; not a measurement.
{"formula": "ZnGeO3", "space_group": "R-3", "property": "point defect", "of": {"defect": "interstitial H"}, "method": {"name": "DD-RSH-CAM supercell at one k-point, with the atoms held where r²SCAN left them after a search in PBEsol, and corrected for its size", "program": "VASP 6.6.1, with our DFT code for the band gap and the permittivities, and pydefect 0.10.1 for the correction", "known_error": "Hydrogen's levels were 0.13 eV from measured ones on average in eight semiconductors, though in wide gaps it came out deep where a shallow state is also seen."}, "notes": ["Charges from +1 to −1 were calculated, in a supercell of 80 atoms whose images lie 9.9 Å apart. There, at one mean-value k-point, away from Γ, VASP relaxed ten defect structures with PBEsol, and then, with r²SCAN, the best at each charge that the defect held. A relaxation stops, often at its first step in the second functional, once it is predicted to gain under 4 meV more in the first or 8 meV in the second, and that gain is counted. One that runs out of steps may have up to 50 meV left. The size correction (after Kumagai and Oba) uses a static permittivity of 11.9 to 18.6 by axis.", "VASP then ran DD-RSH-CAM on four of the defect's structures and on the perfect cell, with the atoms held. Those are the states that were stable in r²SCAN or might become so, and the hybrid hasn't tested any other charge. The valence-band top is the perfect cell's highest level, moved by r²SCAN's step from its k-point to the true top, and the gap of 5.8 eV is DD-RSH-CAM's by our DFT code. DD-RSH-CAM's share of exact exchange falls from 100% at short range to 25% at long range, which is the inverse of the crystal's electronic permittivity, and is half way between at 0.3 Å.", "Only its likeliest places were calculated, so a lower one may have been missed. Only the nearest neighbours are listed, so longer bonds may be left out.", "The remaining notes are on the crystal's structure and ground state.", "The gap in r²SCAN is typically 20 to 30% too narrow, by our tests."], "caution": "Some of these results are doubtful; see the notes after them.", "structure": {"cell": {"a": 4.966, "c": 13.852}, "sites": [["Zn", "6c", 0, 0, 0.1326], ["Ge", "6c", 0, 0, 0.3437], ["O", "18f", 0.015, 0.3765, 0.9237]], "relaxed_in": "r²SCAN", "starting_structure": "a calculated one from the Materials Project"}, "values": {"host_band_gap_eV": 5.83, "stable_charges": [1, 0], "transition_levels": [{"charges": "+1/0", "above_valence_band_eV": 5.82, "below_conduction_band_eV": 0.02, "kind": "shallow donor"}]}, "ground_state": {"method": "r²SCAN", "program": "our DFT code", "energy_above_hull_meV_per_atom": 16, "magnetic_order": "none"}, "notes_on_the_results": {"notes": ["As the Fermi level rises through the gap, the defect's charge goes from +1 to 0. (+1/0) is shallow: no deeper state of its electron was found, and a hydrogen-like model with a calculated band mass of 0.26 free-electron masses binds it by roughly 0.019 eV. No negative state was found to be stable in the gap (though the crossing (+1/−1) lies only 0.33 eV inside the conduction band).", "Counting from the valence-band top, the study from r²SCAN's energies, in HSE06's gap of 4.4 eV, has (+1/0) shallow, about 0.019 eV from the conduction-band bottom by a hydrogen-like model.", "At a charge of +1, it has 1 O at 1.00 Å.", "These further numbers aren't settled. Another state at a charge of 0 isn't counted, since some of the charge is in a band. If it is counted, then by DD-RSH-CAM's own states, at +1, 0 and −1, (+1/0) lies 0.62 eV inside the conduction band. The energy of so spread an electron depends on the cell. At its one k-point, the perfect crystal's lowest empty level lies 1.18 eV above the conduction-band bottom, and the electron gains up to 0.48 eV by exchange with itself.", "A shallow level's depth isn't the hybrid's own, since the model takes its mass and permittivity from the study in r²SCAN. In our tests on nine oxides of Zn, Cd or main-group metals, DD-RSH-CAM's gap was always wider than the measured one, by 0.7 eV on average. So this gap may be too wide, and levels may lie nearer one edge or both than is given.", "The remaining notes are on the crystal's structure and ground state.", "Learned potentials relaxed some other structures of this formula and put them higher, and DFT didn't calculate them, so one may still be lower."]}, "run_times": {"this_property": ["Our DFT code, r²SCAN DFPT permittivity and Born charges with their ground state (10 atoms, 98 k-points, further k-points of its own for the field's response): 6 s on 16 vCPUs (AMD EPYC).", "Our DFT code, RPA@r²SCAN dielectric matrix at one q-point with its ground state (10 atoms, 9 k-points, 885 empty bands, 150 eV screening cutoff): 11 s on 4 vCPUs (AMD EPYC).", "Our DFT code, DD-RSH-CAM single point (10 atoms, 4×4×4 k-mesh): 13 s on 16 vCPUs (AMD EPYC).", "Our DFT code, DD-RSH-CAM's screened stand-in single point with band energies (10 atoms, 4×4×4 k-mesh, bands at 1 k-point): 19 s on 16 vCPUs (AMD EPYC).", "Our DFT code, r²SCAN single point (10 atoms, 98 k-points): 5 s on 4 vCPUs (Intel Xeon 6975P-C).", "Our DFT code, HSE06 single point with band energies (10 atoms, 4×4×4 k-mesh, bands at 1 k-point): 23 s on 16 vCPUs (AMD EPYC).", "Our DFT code, r²SCAN single point with band energies (10 atoms, 6×6×6 k-mesh, bands at 4 k-points): 7 s on 4 vCPUs (Intel Xeon Platinum 8175M).", "Our DFT code, r²SCAN DFPT Γ-point phonons, permittivity and Born charges with their ground state (10 atoms, 98 k-points, further k-points of its own for the field's response): 24 s on 4 vCPUs (AMD EPYC).", "pydefect, finite-size charge corrections, 13 runs: 2 to 3 s each on 4 vCPUs (AMD EPYC), summing to 27 s.", "Its runs, timed or not, include those on the perfect crystal, and the semilocal search for the defect's structures."]}}